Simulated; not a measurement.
{"formula": "C17H26N2O9", "space_group": "P1", "property": "electric field gradients and quadrupole couplings", "method": {"name": "r²SCAN+rVV10", "program": "dft", "known_error": "In our tests on 74 crystals, 83 quadrupole couplings of various elements lay typically 10% from the measured ones, and within 25% four times in five, though small ones can be far off."}, "notes": ["The gradients are for atoms at rest. Vzz is the tensor's principal value of largest size. A coupling is the size of eQVzz/h, for the isotope's tabulated quadrupole moment Q (Stone, IAEA, INDC(NDS)-0833, 2021). A site's number counts its element's sites in the structure's order.", "Our tests had no ²H, and no ¹⁴N in a molecule. Where water or a CH₃, NH₃ or NH₄ group turns, a measured coupling is an average, and can be far smaller.", "The remaining notes are on the crystal's structure and ground state.", "In a crystal of molecules, the gap in r²SCAN+rVV10 was typically 35 to 45% narrower than by G₀W₀ in our tests."], "caution": "Some of these results are doubtful; see the notes after them.", "values": {"sites": {"C1": {"Vzz_1e21_V_per_m2": 2.62, "asymmetry": 0.48}, "C2": {"Vzz_1e21_V_per_m2": 4.81, "asymmetry": 0.25}, "C3": {"Vzz_1e21_V_per_m2": 1.55, "asymmetry": 0.47}, "C4": {"Vzz_1e21_V_per_m2": 4.42, "asymmetry": 0.34}, "C5": {"Vzz_1e21_V_per_m2": 4.28, "asymmetry": 0.19}, "C6": {"Vzz_1e21_V_per_m2": 4.93, "asymmetry": 0.17}, "C7": {"Vzz_1e21_V_per_m2": 1.04, "asymmetry": 0.35}, "C8": {"Vzz_1e21_V_per_m2": 1.05, "asymmetry": 0.36}, "C9": {"Vzz_1e21_V_per_m2": -3.79, "asymmetry": 0.94}, "C10": {"Vzz_1e21_V_per_m2": -3.9, "asymmetry": 0.87}, "C11": {"Vzz_1e21_V_per_m2": -3.87, "asymmetry": 0.91}, "C12": {"Vzz_1e21_V_per_m2": 0.97, "asymmetry": 0.66}, "C13": {"Vzz_1e21_V_per_m2": 1.15, "asymmetry": 0.36}, "C14": {"Vzz_1e21_V_per_m2": -3.82, "asymmetry": 0.92}, "C15": {"Vzz_1e21_V_per_m2": 3.79, "asymmetry": 0.49}, "C16": {"Vzz_1e21_V_per_m2": 0.88, "asymmetry": 0.52}, "C17": {"Vzz_1e21_V_per_m2": 1.75, "asymmetry": 0.64}, "H1": {"Vzz_1e21_V_per_m2": 2.81, "asymmetry": 0.03, "isotope": "2H", "quadrupole_coupling_size_MHz": 0.194, "highest_NQR_line_MHz": 0.147}, "H2": {"Vzz_1e21_V_per_m2": 2.75, "asymmetry": 0.06, "isotope": "2H", "quadrupole_coupling_size_MHz": 0.19, "highest_NQR_line_MHz": 0.145}, "H3": {"Vzz_1e21_V_per_m2": 2.83, "asymmetry": 0.03, "isotope": "2H", "quadrupole_coupling_size_MHz": 0.195, "highest_NQR_line_MHz": 0.148}, "H4": {"Vzz_1e21_V_per_m2": 2.69, "asymmetry": 0.08, "isotope": "2H", "quadrupole_coupling_size_MHz": 0.186, "highest_NQR_line_MHz": 0.143}, "H5": {"Vzz_1e21_V_per_m2": 3.16, "asymmetry": 0.21, "isotope": "2H", "quadrupole_coupling_size_MHz": 0.218, "highest_NQR_line_MHz": 0.175}, "H6": {"Vzz_1e21_V_per_m2": 2.81, "asymmetry": 0.04, "isotope": "2H", "quadrupole_coupling_size_MHz": 0.194, "highest_NQR_line_MHz": 0.147}, "H7": {"Vzz_1e21_V_per_m2": 2.62, "asymmetry": 0.09, "isotope": "2H", "quadrupole_coupling_size_MHz": 0.181, "highest_NQR_line_MHz": 0.14}, "H8": {"Vzz_1e21_V_per_m2": 2.51, "asymmetry": 0.03, "isotope": "2H", "quadrupole_coupling_size_MHz": 0.173, "highest_NQR_line_MHz": 0.131}, "H9": {"Vzz_1e21_V_per_m2": 2.69, "asymmetry": 0.03, "isotope": "2H", "quadrupole_coupling_size_MHz": 0.186, "highest_NQR_line_MHz": 0.141}, "H10": {"Vzz_1e21_V_per_m2": 2.62, "asymmetry": 0.06, "isotope": "2H", "quadrupole_coupling_size_MHz": 0.181, "highest_NQR_line_MHz": 0.138}, "H11": {"Vzz_1e21_V_per_m2": 2.83, "asymmetry": 0.04, "isotope": "2H", "quadrupole_coupling_size_MHz": 0.195, "highest_NQR_line_MHz": 0.149}, "H12": {"Vzz_1e21_V_per_m2": 2.57, "asymmetry": 0.06, "isotope": "2H", "quadrupole_coupling_size_MHz": 0.178, "highest_NQR_line_MHz": 0.136}, "H13": {"Vzz_1e21_V_per_m2": 2.68, "asymmetry": 0.04, "isotope": "2H", "quadrupole_coupling_size_MHz": 0.185, "highest_NQR_line_MHz": 0.141}, "H14": {"Vzz_1e21_V_per_m2": 2.8, "asymmetry": 0.03, "isotope": "2H", "quadrupole_coupling_size_MHz": 0.193, "highest_NQR_line_MHz": 0.146}, "H15": {"Vzz_1e21_V_per_m2": 2.81, "asymmetry": 0.02, "isotope": "2H", "quadrupole_coupling_size_MHz": 0.194, "highest_NQR_line_MHz": 0.147}, "H16": {"Vzz_1e21_V_per_m2": 2.82, "asymmetry": 0.03, "isotope": "2H", "quadrupole_coupling_size_MHz": 0.195, "highest_NQR_line_MHz": 0.148}, "H17": {"Vzz_1e21_V_per_m2": 2.7, "asymmetry": 0.04, "isotope": "2H", "quadrupole_coupling_size_MHz": 0.187, "highest_NQR_line_MHz": 0.142}, "H18": {"Vzz_1e21_V_per_m2": 2.91, "asymmetry": 0.04, "isotope": "2H", "quadrupole_coupling_size_MHz": 0.201, "highest_NQR_line_MHz": 0.153}, "H19": {"Vzz_1e21_V_per_m2": 2.7, "asymmetry": 0.05, "isotope": "2H", "quadrupole_coupling_size_MHz": 0.187, "highest_NQR_line_MHz": 0.142}, "H20": {"Vzz_1e21_V_per_m2": 2.63, "asymmetry": 0.04, "isotope": "2H", "quadrupole_coupling_size_MHz": 0.182, "highest_NQR_line_MHz": 0.138}, "H21": {"Vzz_1e21_V_per_m2": 2.78, "asymmetry": 0.04, "isotope": "2H", "quadrupole_coupling_size_MHz": 0.192, "highest_NQR_line_MHz": 0.146}, "H22": {"Vzz_1e21_V_per_m2": 2.63, "asymmetry": 0.1, "isotope": "2H", "quadrupole_coupling_size_MHz": 0.182, "highest_NQR_line_MHz": 0.141}, "H23": {"Vzz_1e21_V_per_m2": 3.44, "asymmetry": 0.17, "isotope": "2H", "quadrupole_coupling_size_MHz": 0.237, "highest_NQR_line_MHz": 0.188}, "H24": {"Vzz_1e21_V_per_m2": 2.77, "asymmetry": 0.03, "isotope": "2H", "quadrupole_coupling_size_MHz": 0.191, "highest_NQR_line_MHz": 0.145}, "H25": {"Vzz_1e21_V_per_m2": 2.86, "asymmetry": 0.05, "isotope": "2H", "quadrupole_coupling_size_MHz": 0.198, "highest_NQR_line_MHz": 0.151}, "H26": {"Vzz_1e21_V_per_m2": 2.54, "asymmetry": 0.05, "isotope": "2H", "quadrupole_coupling_size_MHz": 0.175, "highest_NQR_line_MHz": 0.134}, "O1": {"Vzz_1e21_V_per_m2": 15.4, "asymmetry": 0.3, "isotope": "17O", "quadrupole_coupling_size_MHz": 9.51, "highest_NQR_line_MHz": 2.8}, "O2": {"Vzz_1e21_V_per_m2": -14.9, "asymmetry": 0.04, "isotope": "17O", "quadrupole_coupling_size_MHz": 9.22, "highest_NQR_line_MHz": 2.76}, "O3": {"Vzz_1e21_V_per_m2": 16.1, "asymmetry": 0.37, "isotope": "17O", "quadrupole_coupling_size_MHz": 9.94, "highest_NQR_line_MHz": 2.91}, "O4": {"Vzz_1e21_V_per_m2": 15.9, "asymmetry": 0.39, "isotope": "17O", "quadrupole_coupling_size_MHz": 9.82, "highest_NQR_line_MHz": 2.87}, "O5": {"Vzz_1e21_V_per_m2": -14.4, "asymmetry": 0.07, "isotope": "17O", "quadrupole_coupling_size_MHz": 8.9, "highest_NQR_line_MHz": 2.67}, "O6": {"Vzz_1e21_V_per_m2": -14.3, "asymmetry": 0.4, "isotope": "17O", "quadrupole_coupling_size_MHz": 8.86, "highest_NQR_line_MHz": 2.58}, "O7": {"Vzz_1e21_V_per_m2": -14.4, "asymmetry": 0.01, "isotope": "17O", "quadrupole_coupling_size_MHz": 8.94, "highest_NQR_line_MHz": 2.68}, "O8": {"Vzz_1e21_V_per_m2": -14.6, "asymmetry": 0.04, "isotope": "17O", "quadrupole_coupling_size_MHz": 9.06, "highest_NQR_line_MHz": 2.72}, "O9": {"Vzz_1e21_V_per_m2": 15.3, "asymmetry": 0.39, "isotope": "17O", "quadrupole_coupling_size_MHz": 9.46, "highest_NQR_line_MHz": 2.76}, "N1": {"Vzz_1e21_V_per_m2": -7.62, "asymmetry": 0.28, "Vzz_axis": "at 86° to the line to its nearest atom, an H", "isotope": "14N", "quadrupole_coupling_size_MHz": 3.77, "highest_NQR_line_MHz": 3.09}, "N2": {"Vzz_1e21_V_per_m2": -10.6, "asymmetry": 0.25, "Vzz_axis": "at 69° to the line to its nearest atom, an H", "isotope": "14N", "quadrupole_coupling_size_MHz": 5.23, "highest_NQR_line_MHz": 4.25}}}, "structure": {"cell": {"a": 4.906, "b": 9.18, "c": 10.424, "alpha": 87.7, "beta": 80.84, "gamma": 85.98}, "sites": [["C", "1a", 0, 0, 0], ["C", "1a", 0.0288, 0.7558, 0.6588], ["C", "1a", 0.1273, 0.8571, 0.7508], ["C", "1a", 0.1624, 0.7729, 0.8775], ["C", "1a", 0.2143, 0.8715, 0.9849], ["C", "1a", 0.2425, 0.162, 0.8237], ["C", "1a", 0.3076, 0.3582, 0.5043], ["C", "1a", 0.2916, 0.6219, 0.2667], ["C", "1a", 0.3847, 0.2513, 0.6064], ["C", "1a", 0.3945, 0.5368, 0.9043], ["C", "1a", 0.384, 0.7112, 0.1468], ["C", "1a", 0.6584, 0.4485, 0.8625], ["C", "1a", 0.7153, 0.9063, 0.378], ["C", "1a", 0.7808, 0.7986, 0.482], ["C", "1a", 0.8421, 0.187, 0.1577], ["C", "1a", 0.9251, 0.2981, 0.2434], ["C", "1a", 0.983, 0.0801, 0.8693], ["H", "1a", 0.0912, 0.3979, 0.5242], ["H", "1a", 0.1489, 0.2982, 0.235], ["H", "1a", 0.0674, 0.6226, 0.2896], ["H", "1a", 0.1861, 0.6692, 0.6276], ["H", "1a", 0.2476, 0.1166, 0.1082], ["H", "1a", 0.3534, 0.3068, 0.4103], ["H", "1a", 0.2783, 0.2339, 0.8993], ["H", "1a", 0.331, 0.8946, 0.7062], ["H", "1a", 0.4384, 0.4506, 0.5006], ["H", "1a", 0.4256, 0.0891, 0.7956], ["H", "1a", 0.378, 0.5105, 0.2496], ["H", "1a", 0.4271, 0.9052, 0.9644], ["H", "1a", 0.3783, 0.6615, 0.3481], ["H", "1a", 0.4916, 0.9304, 0.3915], ["H", "1a", 0.6414, 0.3874, 0.7766], ["H", "1a", 0.6946, 0.3722, 0.9415], ["H", "1a", 0.778, 0.8574, 0.2831], ["H", "1a", 0.8329, 0.5161, 0.8382], ["H", "1a", 0.8079, 0.1608, 0.8856], ["H", "1a", 0.7995, 0.9555, 0.0334], ["H", "1a", 0.8437, 0.4058, 0.2139], ["H", "1a", 0.8362, 0.7105, 0.7041], ["H", "1a", 0.8721, 0.0272, 0.6969], ["H", "1a", 0.8345, 0.2751, 0.3443], ["H", "1a", 0.8183, 1.0066, 0.3817], ["H", "1a", 0.9787, 0.7142, 0.9145], ["O", "1a", 0.193, 0.255, 0.7138], ["O", "1a", 0.2004, 0.4949, 0.9797], ["O", "1a", 0.1716, 0.7919, 0.1077], ["O", "1a", 0.3986, 0.6707, 0.8456], ["O", "1a", 0.5974, 0.1736, 0.5951], ["O", "1a", 0.5979, 0.1778, 0.1435], ["O", "1a", 0.6202, 0.7108, 0.0911], ["O", "1a", 0.6742, 0.6833, 0.5071], ["O", "1a", 0.9747, 0.8439, 0.5464], ["N", "1a", 0.0502, 0.0989, 0.0971], ["N", "1a", 0.917, 0.9758, 0.7798]], "relaxed_in": "r²SCAN+rVV10", "starting_structure": "a measured one from the Crystallography Open Database"}, "ground_state": {"method": "r²SCAN+rVV10", "program": "dft", "energy_above_hull_meV_per_atom": 171, "magnetic_order": "none"}, "notes_on_the_results": {"notes": ["By Löwdin's projections, N1's p orbital along the axis of Vzz holds 1.61 electrons, and the two across it 1.24 each on average; N2's p orbital along the axis of Vzz holds 1.75 electrons, and the two across it 1.19 each on average. These counts move charge from anions to cations, so they compare only between sites with like neighbours, and to about 0.03 electron. In our tests such counts followed large changes of a gradient, but not always those of about 10%.", "Where the asymmetry is near 1, Vzz's sign and axis say little.", "The remaining notes are on the crystal's structure and ground state.", "Its volume ends 11% smaller than in the measured structure from which it began. The calculation leaves out thermal and zero-point expansion."]}, "run_times": {"this_property": ["r²SCAN+rVV10 single point with electric field gradients (54 atoms, 84 k-points): 39 s on 16 vCPUs (AMD EPYC).", "r²SCAN+rVV10 single point (54 atoms, 84 k-points): 47 s on 16 vCPUs (AMD EPYC).", "Together these used 23 vCPU-minutes."]}}